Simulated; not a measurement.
{"formula": "NaEuBO3", "space_group": "C2/m", "property": "effective masses", "method": {"name": "r²SCAN without spin–orbit coupling or phonons, as the bare bands' conductivity masses, averaged over each edge's carriers at 300 K", "program": "The DFT code and BoltzTraP2 26.3.1", "known_error": "We have no test on magnets or on bands as narrow as its holes', whose masses depend strongly on the functional, and whose real carriers often hop as small polarons."}, "notes": ["A carrier's mass is the harmonic mean over directions.", "The distance to the next band is the least at one k-point, among the states within 0.1 eV of the edge.", "A density-of-states mass is that of one band with both spins which would hold as many carriers.", "Spin–orbit coupling on its heavy atoms can change the masses markedly.", "The moments are held in their order, which a real crystal may have lost at 300 K. Another order, even of nearly the same energy, can halve or double a heavy mass.", "Values are capped at 50 mₑ. A heavier mass is only rough, and the interpolation's noise can make it far too light.", "r²SCAN puts europium's filled 4f states too high, so the holes here may be theirs where a real crystal's aren't.", "The remaining notes are on the crystal's structure and ground state.", "r²SCAN can make the volume of a compound of divalent Eu 5% too small.", "r²SCAN puts europium's filled 4f states too high, so the real gap may be much wider than r²SCAN's.", "r²SCAN can choose the wrong magnetic order, or give one to a crystal that really has none."], "caution": "Some of these results are doubtful; see the notes after them.", "values": {"electron_mass_mₑ": 0.61, "electron_masses_by_direction_mₑ": {"at 22° from the normal to the ab plane": 0.4, "along b": 0.79, "at 8° from [10−1]": 0.87}, "electron_density_of_states_mass_mₑ": 0.4, "effective_density_of_conduction_states_at_300_K_per_cm3": 6.4e+18, "conduction_bottom_at": "Γ", "distance_to_the_next_conduction_band_of_its_spin_eV": 1.61, "distance_to_the_conduction_bottom_of_the_other_spin_eV": 0.4, "hole_mass_mₑ": 18, "hole_masses_by_direction_mₑ": {"along a": 10, "along b": 16, "normal to the ab plane": "over 50"}, "hole_density_of_states_mass_mₑ": 14, "effective_density_of_valence_states_at_300_K_per_cm3": 1.3e+21, "valence_top_at": "Γ", "distance_to_the_next_valence_band_of_its_spin_eV": 0.0, "distance_to_the_valence_top_of_the_other_spin_eV": "over 3"}, "structure": {"cell": {"a": 9.151, "b": 5.399, "c": 6.003, "beta": 102.47}, "sites": [["Na", "2a", 0, 0, 0], ["Na", "2c", 0, 0, 0.5], ["Eu", "4i", 0.3311, 0, 0.2661], ["B", "4i", 0.3348, 0, 0.7502], ["O", "4i", 0.2096, 0, 0.8438], ["O", "8j", 0.1027, 0.2811, 0.3028]], "relaxed_in": "r²SCAN", "starting_structure": "a calculated one from the Open Quantum Materials Database"}, "ground_state": {"method": "r²SCAN", "program": "dft", "energy_above_hull_meV_per_atom": 0, "magnetic_order": "ferromagnetic", "kind_of_order_is_decided_in_this_method": false}, "notes_on_the_results": {"notes": ["Holes, whose edge lies at Γ: 10.2 mₑ along a, 15.9 along b and 320 normal to the ab plane, with a harmonic mean of 18.2. Their density-of-states mass, that of one band with both spins which would hold as many carriers as all their valleys do, is 13.8 mₑ. At the edge's own wavevector, the next band of its spin lies 0.01 eV lower. Among the states within 0.1 eV of the edge, that vertical distance falls to zero. The other spin's edge lies about 4.11 eV lower.", "The gap of these bands, 0.22 eV, is well under HSE06's, 2.30, so their edges may be other states than the real ones, or have other shapes.", "The remaining notes are on the crystal's structure and ground state.", "Going by its formulas, the lowest mixture of competing phases holds more trivalent Eu than the crystal does. r²SCAN binds that ion too weakly, and so puts the crystal too low against that mixture.", "The magnetic order is undecided, since the lowest states are too close to rank with confidence.", "The gap depends on the order: in r²SCAN and on the same k-points, another state, with opposed spins and no net moment, has a gap that is 0.17 eV wider."]}, "run_times": {"this_property": ["r²SCAN single point with band energies, 6 runs (12 atoms, 360 k-points, spin-polarised): from 8 s (bands at 1 k-point) to 31 s (bands at 114 k-points) on 16 vCPUs, summing to 2.1 min.", "BoltzTraP2, band interpolation and Boltzmann transport (12 atoms, 16 bands, 438 irreducible k-points): 12 s on 4 vCPUs (Intel Xeon).", "Together these used 34 vCPU-minutes."]}}